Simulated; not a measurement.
{"step": "Zr(N(CH3)2)(Cp)* → Zr(N(CH3)2)* + (Cp)*", "abbreviations": {"Cp": "cyclopentadienyl, C5H5"}, "face": "D0₂₃-ZrAl₃(110)", "about": "Part of a network of reactions for the thermal atomic layer deposition of ZrAl3 on itself. The slab was cut from the crystal at rev-vdW-DF2's lattice (a = 4.007, c = 17.296 Å), and is 8.6 Å thick, with its lowest 57% of atoms held and Al outermost. In rev-vdW-DF2 it had the lowest surface energy of 26 endings of 5 low-index faces that aren't polar, each in its smallest cell, at chemical potentials midway between those of the film's equilibria with its two neighbouring solids. In rev-vdW-DF2's tests of this slab with Cl, CO and an adatom, a finer k-mesh than the energies' moved an energy of adsorption by up to 0.03 eV (1.9%), a wider cell (where the site was the same) by 0.01 eV (0.7%), and more held layers by 0.05 eV (3.6%), where the percentages are of those energies' mean size. The film is taken to be this form of the crystal, though it may grow in another, or be amorphous.", "method": "Plane-wave PAW DFT in our DFT code. rev-vdW-DF2 made the structures and vibrations, from starts that learned potentials proposed, and r²SCAN+rVV10, optB88-vdW and RPBE are single points on those structures. optB88-vdW is close kin to rev-vdW-DF2, so their agreement shows little, and RPBE has no dispersion, so it binds large fragments too weakly. A star marks what is adsorbed. Each fragment is alone in its cell on a clean face, where a film that grows is crowded and rough. Energies are electronic, with no zero-point energy unless they say so. The slab is Al66Zr18, with its lowest 48 atoms held, in a cell of 1.47 nm² by 27.5 Å, with a dipole correction. Its k-mesh is 2×2 shifted for structures and 3×3 shifted for energies, which are extrapolated from a Gaussian smearing of 0.2 eV. Each energy had a search for lower electronic states. rev-vdW-DF2's also tested for a magnet, and the other methods have spin only where it found one. Wavenumbers are with the slab held still, so by the reduced mass the stretch of a bond to one of its atoms is too low, by up to about half where that atom is much the lighter. Reactants and products are each at their lowest found, and apart, from runs that aren't among those timed here. Atoms count as bonded within 1.22 times the sum of their covalent radii plus 0.1 Å, and hollows of different stacking aren't told apart.", "search": "The learned potential PET-MAD began 32 scans, and refined the lowest, which it also tried at 24 other places. Another learned potential climbed from 32 copies of the lowest tops. DFT tried 3 of the lowest paths, and a lower one may exist. Moves between sites and conformers are taken to be faster than the step. One calculator jumped between all these structures, which is the likely cause of any warning on its trajectory's energy.", "known_errors": ["Against 15 barriers of small molecules on Ru, Rh, Ir and NiAl, derived from measurements (three are those of functionals that match molecular beams, one of them RPBE), the mean absolute error was 0.41 eV (46% of the mean size) in rev-vdW-DF2, 0.50 (55%) in r²SCAN+rVV10, 0.35 (39%) in optB88-vdW and 0.16 (18%) in RPBE. On average rev-vdW-DF2 put the 7 from the gas 0.56 eV (77%) too low, the 5 splittings on the surface 0.29 eV (31%) too low and the 3 recombinations 0.28 eV (22%) too high. In rev-vdW-DF2, 29 differences between them of over 0.2 eV (0.87 on average) were 58% off, and 86% had the right sign. So rev-vdW-DF2 missed our pass mark (0.2 eV and 25%, with differences under 50% off and 85% right in sign). RPBE met it. Trends between faces are barely tested. No measured case had a halogen, a precursor or a large ligand, or was on Mo or a silicide.", "In all 26 whole reactions that were checked against tabulated enthalpies (of metal halides, carbonyls and RuO₄), all four methods put the way from the gaseous precursor to the film too far uphill, by a mean 1.6 to 1.9 eV a molecule (47% to 57% of the mean size). Their spread doesn't show this error, and how it's shared among the steps is unknown.", "A random 162 steps were searched again on PET-MAD alone, about three times as hard and from another seed. In rev-vdW-DF2 its top was over 0.1 eV lower (about 14% of a typical barrier) in 24, and that much higher in 11. Only 10 of the lower ones were converged saddles that lead to the products, and those were at most 0.5 eV lower.", "As a test of the program alone, VASP made r²SCAN+rVV10 single points on the same structures for 1099 steps of smaller fragments without spin. Its barriers differed from our DFT code's by a mean 0.004 eV (0.6% of their mean size), and by at most 0.03."], "outcome": "The top is a saddle that was converged on DFT's forces, with a negative curvature along its mode. DFT relaxations from its two sides gave the structures before and after it. Those could stop at 0.05 eV/Å, so either may be a shelf and no true minimum.", "top_above_the_reactants_eV": {"rev-vdW-DF2": 2.26, "r²SCAN+rVV10": 2.45, "optB88-vdW": 2.19, "RPBE": 1.8, "range": "0.65 eV, 30% of their mean size (0.26 eV without RPBE)"}, "reaction_energy_eV": {"rev-vdW-DF2": 1.66, "r²SCAN+rVV10": 1.78, "optB88-vdW": 1.64, "RPBE": 1.18, "range": "0.60 eV, 38% of their mean size (0.14 eV without RPBE)", "signs": "agree"}, "rates": {"about": "By transition-state theory, at kT/h over the highest in free energy of the top and the two sides, with no tunnelling, diffusion or count of equivalent paths. Where two fragments meet, a constant is per site, and is to be multiplied by both coverages. The adsorbate's atoms vibrate harmonically on a rigid slab, with imaginary modes and those under 50 cm⁻¹ raised to that, which understates the entropy of what is loosely bound.", "°C": [200, 300, 400], "forward": {"rev-vdW-DF2_zero_point_change_to_the_top_eV": -0.09, "rev-vdW-DF2_prefactor_over_the_top_at_300_°C_per_s": "1.5e+14", "log10_rate_constant_per_s": {"rev-vdW-DF2": [-9.1, -4.9, -2.0], "r²SCAN+rVV10": [-11.1, -6.6, -3.5], "optB88-vdW": [-8.4, -4.4, -1.5], "RPBE": [-4.2, -0.9, 1.4], "range": [6.9, 5.7, 4.9], "range_without_RPBE": [2.7, 2.2, 2.0]}}, "backward": {"rev-vdW-DF2_zero_point_change_to_the_top_eV": -0.02, "rev-vdW-DF2_prefactor_over_the_top_at_300_°C_per_s": "4.6e+12", "log10_rate_constant_per_s": {"rev-vdW-DF2": [6.5, 7.6, 8.3], "r²SCAN+rVV10": [5.7, 6.9, 7.8], "optB88-vdW": [7.0, 8.0, 8.7], "RPBE": [6.3, 7.4, 8.2], "range": [1.3, 1.1, 0.9], "range_without_RPBE": [1.3, 1.1, 0.9]}}}, "in_rev-vdW-DF2": {"apart": {"Zr(N(CH3)2)(Cp)*": "Zr to 5 Al; N to 1 Al", "Zr(N(CH3)2)*": "Zr to 5 Al", "(Cp)*": "C to 1 Al (×2)"}, "along_the_path": {"before": {"eV_against_the_top_on_the_structures_mesh": -2.24, "parting_Zr1–C19_Å": 2.49, "bonded": "Zr to 5 Al; N to 1 Al"}, "top": {"eV_against_the_top_on_the_structures_mesh": 0.0, "parting_Zr1–C19_Å": 4.06, "bonded": "Zr to 5 Al; C to 1 Al"}, "after": {"eV_against_the_top_on_the_structures_mesh": -0.6, "parting_Zr1–C19_Å": 5.31, "bonded": "Zr to 5 Al; C to 1 Al (×2)"}}, "at_the_top": {"bonds_to_the_slab_Å": {"Zr1–Al(s)": [2.8, 2.89, 2.91, 2.92, 2.92], "C13–Al(s)": [2.16]}, "own_bonds_Å": {"Zr1–N6": 2.04, "C2–N6": 1.45, "Zr1–C7": 2.79, "N6–C7": 1.46, "C11–C13": 1.45, "C13–C15": 1.46, "C15–C17": 1.39, "C11–C19": 1.39, "C17–C19": 1.43}, "bader_charge_e": 0.03, "bader_charges_e": {"Zr1": 1.27, "C2": 0.36, "N6": -1.17, "C7": 0.31, "C11": -0.1, "C13": -0.47, "C15": -0.11, "C17": -0.06, "C19": -0.06}, "work_function_eV": {"clean": 4.21, "with_it": 4.09}, "largest_move_of_a_slab_atom_Å": 0.4, "wavenumbers_cm-1": "43i 29 43 47 63 80 90 98 99 126 147 163 189 258 261 285 324 516 582 597 686 718 765 807 812 832 865 903 969 988 1040 1046 1055 1057 1103 1104 1153 1231 1235 1303 1352 1380 1392 1396 1417 1428 1440 1461 1466 2791 2865 2879 2901 2912 2999 3050 3064 3092 3111 3121", "structure_Å": "Zr1 0.00 0.00 1.28; C2 -0.79 1.61 4.04; H3 -1.34 2.31 3.41; H4 -0.03 2.18 4.62; H5 -1.49 1.16 4.77; N6 -0.16 0.59 3.23; C7 0.60 -0.39 3.98; H8 1.07 -1.14 3.29; H9 1.43 0.07 4.55; H10 -0.03 -0.97 4.69; C11 -1.05 -3.68 2.81; H12 -0.01 -3.37 2.91; C13 -1.48 -4.98 2.35; H14 -0.87 -5.88 2.46; C15 -2.93 -4.98 2.48; H16 -3.57 -5.86 2.39; C17 -3.34 -3.72 2.88; H18 -4.37 -3.39 3.03; C19 -2.18 -2.91 3.09; H20 -2.18 -1.87 3.40; Al(s) 0.05 -0.06 -1.52; Al(s) 0.61 -2.56 0.05; Al(s) 2.59 -0.54 0.11; Al(s) -0.50 2.46 -0.21; Al(s) -2.48 0.42 -0.19; Al(s) -1.33 -4.61 0.23"}}, "run_times": ["a search for a fragment's poses with the learned potential PET-MAD (104 atoms): 913 s on 16 vCPUs (Intel Xeon).", "a search for a step's saddles with the learned potential PET-MAD (104 atoms): 2,882 s on 16 vCPUs (Intel Xeon).", "rev-vdW-DF2 search for a saddle and its ends in our DFT code, with the learned potential PET-MAD choosing the steps, 2 runs (104 atoms): 899 to 5,722 s each on 16 vCPUs (AMD EPYC, Intel Xeon).", "rev-vdW-DF2 relaxation of a slab in our DFT code (84 atoms): 34 s on 16 vCPUs (Intel Xeon).", "rev-vdW-DF2 single point on a slab in our DFT code, with a search for lower electronic states, 3 runs (84 to 104 atoms): 20 to 343 s each on 16 vCPUs (AMD EPYC).", "r²SCAN+rVV10 single point on a slab in our DFT code, with a search for lower electronic states, 2 runs (84 to 104 atoms): 112 to 398 s each on 16 vCPUs (AMD EPYC, Intel Xeon).", "optB88-vdW single point on a slab in our DFT code, with a search for lower electronic states, 2 runs (84 to 104 atoms): 71 to 119 s each on 16 vCPUs (AMD EPYC, Intel Xeon).", "RPBE single point on a slab in our DFT code, with a search for lower electronic states, 2 runs (84 to 104 atoms): 30 to 107 s each on 16 vCPUs (AMD EPYC, Intel Xeon).", "searches for saddles and their ends with a learned potential, and not DFT (104 atoms): 40 s on one shared H100.", "rev-vdW-DF2 force constants of an adsorbate by finite differences in our DFT code, 4 runs (104 atoms): 574 to 663 s each on 16 vCPUs (Intel Xeon)."]}